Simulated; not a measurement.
{"formula": "Ca5Au2Ga2", "space_group": "Cmce", "property": "Mössbauer parameters", "of": {"nucleus": "197Au"}, "method": {"name": "r²SCAN", "program": "dft", "known_error": "Those of linear gold(I) were 11 to 38% too small, and those of square-planar gold(III) up to 1.9 mm/s off, most of all where the measured one is near zero."}, "notes": ["Spin–orbit coupling is left out, which can move the gradients at and beside Au. In our tests it moved some heavy elements' by next to nothing, and Bi's in Bi₂Se₃ by over half.", "The line was fitted to shifts from −1.47 to +2.45 mm/s, so one outside that range may be further off."], "values": {"sites": {"Au": {"isomer_shift_mm_per_s": null, "quadrupole_splitting_mm_per_s": -0.34, "Vzz_1e21_V_per_m2": -2.98, "asymmetry": 0.69, "Vzz_axis": "at 54° to its shortest bond (to Ca)"}}}, "structure": {"cell": {"a": 15.504, "b": 7.823, "c": 8.031}, "sites": [["Ca", "4a", 0, 0, 0], ["Ca", "16g", 0.1402, 0.1741, 0.3304], ["Au", "8d", 0.2007, 0, 0], ["Ga", "8f", 0, 0.1106, 0.6145]], "relaxed_in": "r²SCAN", "starting_structure": "a calculated one from the Alexandria database"}, "ground_state": {"method": "r²SCAN", "program": "dft", "energy_above_hull_meV_per_atom": 61, "magnetic_order": "none"}, "notes_on_the_results": {"notes": ["The parameters are for atoms at rest. Velocities are for the γ ray of 77.3 keV. The splitting has the sign of eQVzz, for the ground level's tabulated quadrupole moment Q of +547 mb (Stone, IAEA, INDC(NDS)-0833, 2021).", "At Au the isomer shift comes out as +7.59 mm/s.", "At Au, a coarser mesh of k-points changes the quadrupole splitting by 0.03 mm/s.", "By Löwdin's projections in the DFT code, Au's d orbitals hold 9.72 electrons, and dxy + dx²−y² − (dxz + dyz)/2 − dz² is −0.01, with z along the axis of Vzz. These counts move charge from anions to cations, so they compare only between sites with like neighbours, and to about 0.03 electron. A positive imbalance makes Vzz more positive, but uneven p orbitals, which aren't counted, often outweigh it.", "The isomer shift is against a source in Pt, from the density at the nucleus by a straight line that is fitted to the measured shifts of 12 sites. It misses those by nearly a fifth of their range, so the shift isn't given as a value."]}, "run_times": {"this_property": ["r²SCAN single point with electric field gradients (18 atoms, 384 k-points): 3.3 min on 4 vCPUs (Intel Xeon).", "r²SCAN single point with electric field gradients on a coarser k-mesh as a check (18 atoms, 200 k-points): 56 s on 4 vCPUs (Intel Xeon).", "r²SCAN single point (18 atoms, 200 k-points): 17 s on 16 vCPUs (AMD EPYC).", "Together these used 21 vCPU-minutes."]}}